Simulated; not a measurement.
{"formula": "NaGaP2Se6", "space_group": "P-31c", "property": "electric field gradients and quadrupole couplings", "method": {"name": "r²SCAN+rVV10", "program": "dft", "known_error": "In our tests on 74 crystals, 83 quadrupole couplings of various elements lay typically 10% from the measured ones, and within 25% four times in five, though small ones can be far off."}, "notes": ["The gradients are for atoms at rest. Vzz is the tensor's principal value of largest size. A coupling is the size of eQVzz/h, for the isotope's tabulated quadrupole moment Q (Stone, IAEA, INDC(NDS)-0833, 2021).", "The remaining notes are on the crystal's structure and ground state.", "The gap in r²SCAN+rVV10 is typically 20 to 30% too narrow, by our tests."], "structure": {"cell": {"a": 6.445, "c": 13.538}, "sites": [["Na", "2c", "1/3", "2/3", 0.25], ["Ga", "2a", 0, 0, 0.25], ["P", "4f", "1/3", "2/3", 0.6674], ["Se", "12i", 0.0279, 0.3199, 0.6221]], "relaxed_in": "r²SCAN+rVV10", "starting_structure": "a guess, made by putting other elements into another crystal's structure, and relaxing or resizing it with learned potentials"}, "values": {"sites": {"Na": {"Vzz_1e21_V_per_m2": -0.164, "asymmetry": 0.0, "isotope": "23Na", "quadrupole_coupling_size_MHz": 0.411, "highest_NQR_line_MHz": 0.206}, "Ga": {"Vzz_1e21_V_per_m2": -1.24, "asymmetry": 0.0, "Vzz_axis": "along c", "isotope": "69Ga", "quadrupole_coupling_size_MHz": 5.11, "highest_NQR_line_MHz": 2.55}, "P": {"Vzz_1e21_V_per_m2": 0.035, "asymmetry": 0.0}, "Se": {"Vzz_1e21_V_per_m2": 45.2, "asymmetry": 0.57}}}, "ground_state": {"method": "r²SCAN+rVV10", "program": "dft", "energy_above_hull_meV_per_atom": 0, "magnetic_order": "none"}, "notes_on_the_results": {"notes": ["By Löwdin's projections, Ga's p orbital along the axis of Vzz holds 0.60 electrons, and the two across it 0.60 each on average. These counts move charge from anions to cations, so they compare only between sites with like neighbours, and to about 0.03 electron. In our tests an imbalance of under 0.2 electron followed the gradient poorly."]}, "run_times": {"this_property": ["r²SCAN+rVV10 single point with electric field gradients (20 atoms, 108 k-points): 14 s on 16 vCPUs (Intel Xeon).", "r²SCAN+rVV10 single point (20 atoms, 108 k-points): 15 s on 16 vCPUs (Intel Xeon).", "Together these used 7.7 vCPU-minutes."]}}